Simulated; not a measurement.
{"formula": "Sr2Pt2In", "space_group": "Immm", "property": "relaxed structure and formation energy", "method": {"name": "r²SCAN", "program": "our DFT code", "known_error": "On alloys and other crystals with few anions or none in our tests, it missed measured formation enthalpies by 0.05 eV per atom and volumes by 1.5% on average. Its competing phases and elements may have used any of our builds. Put on one zero, their energies agreed within 0.13 meV per atom in nine of ten, but about one magnetic run in fifty ended in another state."}, "notes": ["The values with spin–orbit coupling rest on a further run, with no atom moved. All the others leave it out. In our tests on six compounds, our DFT code and VASP differed by 0.01 eV per atom on average in the coupling's effect on the formation energy.", "The hull is built from a list of measured and predicted phases of these elements, in the same method. Most of those were relaxed by a learned potential and then loosely by DFT, which in a few left the potential's cell as it was.", "In our tests the cohesive energies of 22 transition metals missed by 0.4 eV per atom on average, and a compound carries its elements' errors in proportion.", "The states at the Fermi level are averaged over about 0.1 eV.", "The formation energy is relative to fcc Sr (ferromagnetic in r²SCAN, unlike the real metal; the moments lower that metal by about 8 meV per Sr atom), fcc Pt and tetragonal In."], "values": {"formation_energy_eV_per_atom": -0.878, "energy_above_hull_meV_per_atom": 42, "cohesive_energy_eV_per_atom": 4.35, "band_gap_eV": 0.0, "states_at_fermi_level_per_eV_per_atom": 0.5, "unenhanced_sommerfeld_coefficient_mJ_per_K2_per_mol_of_atoms": 1.19, "density_g_per_cm3": 8.96, "volume_Å3_per_atom": 25.22, "magnetic_order": "none", "formation_energy_with_spin_orbit_eV_per_atom": -0.845, "band_gap_with_spin_orbit_eV": 0.0, "states_at_fermi_level_with_spin_orbit_per_eV_per_atom": 0.49, "dimensions_of_bonding": 3, "is_polar": false, "nearest_neighbours_Å": {"Pt–In": 2.75, "Sr–Pt": 3.24}, "neighbours": {"Sr": "6 Pt (4 at 3.24 and 2 at 3.25 Å), 4 In (2 at 3.51 and 2 at 3.63 Å) and 5 Sr (1 at 3.72 and 4 at 3.86 Å)", "Pt": "2 In at 2.75 Å, 2 Pt at 2.79 and 3.16 Å and 6 Sr (4 at 3.24 and 2 at 3.25 Å)", "In": "4 Pt at 2.75 Å and 8 Sr (4 at 3.51 and 4 at 3.63 Å) [icosahedron]"}, "lowest_mixture_of_other_formulas": [{"formula": "SrPtIn", "space_group": "Pnma", "share_of_atoms": 0.6, "formation_energy_eV_per_atom": -0.882, "structure_is_from": "the Materials Project"}, {"formula": "SrPt", "space_group": "P6_3/mmc", "share_of_atoms": 0.4, "formation_energy_eV_per_atom": -0.902, "structure_is_by_analogy": true}], "energy_above_that_mixture_meV_per_atom": 12}, "measured": ["Measured on Sr2InPt2 (C2/c): volume 24.86 Å³/atom (diffraction)."], "structure": {"cell": {"a": 4.508, "b": 5.949, "c": 9.403}, "sites": [["Sr", "4i", 0, 0, 0.302], ["Pt", "4g", 0, 0.2656, 0], ["In", "2b", 0, 0.5, 0.5]], "relaxed_in": "r²SCAN", "before_relaxation": {"source": "a guess, made by putting other elements into a known structure and scaling its cell", "space_group": "Immm", "cell": {"a": 4.643, "b": 6.284, "c": 8.813}, "sites": [["Sr", "4i", 0, 0, 0.3063], ["Pt", "4g", 0, 0.2616, 0], ["In", "2b", 0, 0.5, 0.5]]}}, "notes_on_the_results": {"notes": ["DFT reaches this structure both by itself and after a learned potential has taken the relaxation's first steps. No distortion of lower symmetry was looked for, except any that an order of spins or orbitals brings, so the crystal may be unstable against one.", "The crystal lies 42 meV per atom above another structure of this formula, a measured one (COD 7222640) in space group C2/c. That structure has a formation energy of −0.920 eV per atom and 25.2 Å³ per atom, and is listed with 10 atoms in its primitive cell. On its own mesh of k-points, that structure's gap is zero in r²SCAN.", "No lower state came from starting with parallel or opposed spins."]}, "run_times": {"relaxation_and_ground_state": ["The learned potential PET-MAD, first guess at the structure, which DFT may not use (5 atoms): 13 s on 4 vCPUs (AMD EPYC).", "Our DFT code, r²SCAN single point, 11 runs: from 6 s (5 atoms, 72 k-points, spin-polarised) to 46 s (5 atoms, 240 k-points, spin-polarised, light settings) on 4 vCPUs, summing to 3.4 min.", "Our DFT code, r²SCAN single point, 2 runs (10 atoms, 128 k-points, spin-polarised, light settings): 8 to 13 s each on 16 vCPUs (Intel Xeon).", "Our DFT code, r²SCAN relaxation, 3 runs (5 atoms): from 12 s (120 k-points, 4 steps) to 23 s (320 k-points, 6 steps) on 4 vCPUs (Intel Xeon), summing to 49 s.", "Our DFT code, r²SCAN relaxation (5 atoms, 784 k-points, 4 steps): 16 s on 16 vCPUs (Intel Xeon).", "Our DFT code, r²SCAN single point with band energies (5 atoms, 432 k-points, bands at 322 k-points): 17 s on 16 vCPUs (Intel Xeon).", "Our DFT code, r²SCAN single point with density of states (5 atoms, 135 k-points, 1,080-point k-mesh for the density of states): 20 s on 4 vCPUs (Intel Xeon).", "Our DFT code, r²SCAN+SOC single point with density of states (5 atoms, 135 k-points, 1,080-point k-mesh for the density of states): 13 s on 16 vCPUs (Intel Xeon).", "Together these used 37 vCPU-minutes."]}}